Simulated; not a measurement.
{"film": "amorphous In–Zn oxide (In:Zn = 1:3)", "defect": "an oxygen vacancy", "method": "Plane-wave PAW DFT in VASP 6.6.1, with the potentials In_d, Ga_d_GW, Zn, O and H, at 450 eV, in a periodic amorphous cell of about 72 metal atoms, made self-consistent at the one k-point (¼, ¼, ¼). Each run begins with a rough one in PBEsol, which in a charged cell gives a BRMIX warning, as it starts from neutral atoms. Every run is a single point at a structure that r²SCAN relaxed in our DFT code, in a cell that a learned potential had quenched. A defect's structure is a minimum from a search about one site. It needn't be the lowest there, nor its charge the stable one. The cell has one defect for about 100 O, and a uniform background cancels any charge. Its O are matched to the perfect film's by the least movement, which also names any vacant site, and a distance from the defect is from the nearest of that site and its H. r²SCAN and LAK are meta-GGAs, and HSE06 is a screened hybrid. A shift is a core electron's binding energy, as XPS sees it, less its element's mean in the perfect cell. An initial-state shift has no hole, and is that of the depth of r²SCAN's 1s level, for the metals too. A shift with the hole comes from the cost in total energy of taking an electron from one atom's O 1s, In 3d, Ga 2p or Zn 2p shell and out of the cell, while the valence electrons relax, without spin, and the atoms and the other core electrons are held. That cost less the 1s level's depth is set against its mean over eight O, or two atoms of that metal, drawn at random from the perfect cell, and the difference is added to the initial-state shift. A defect's cell is aligned with the perfect one on the levels of the half of the atoms that lie furthest from the defect. The atoms described are any hydroxyl's O, the nearest metal to any H on metal and, where electrons are trapped, the nearby metal or pair of metals whose spheres gain most s electrons in r²SCAN. Beside an H, those must also match the metals that hold the electrons in our DFT code. If that leaves no O or no metal, the most changed one is added, which is that within 4 Å whose 1s level the defect moves most, up or down. In, Ga and Zn count as bonded to O within 2.65, 2.35 and 2.5 Å, and to H within 2.45, 2.2 and 2.25, and H to O within 1.3.", "film's_making": "The film is modelled by 7 cubic, periodic and stoichiometric cells of 153 atoms, with no surface and no hydrogen of their own. A learned potential cooled each from a melt, at 30 K/ps from 1,900 to 700 K, at no pressure. Most compositions were cooled more slowly, but those like this one then tend to crystallise. 3 more of this film's cells were dropped for beginning to crystallise. r²SCAN relaxed the cells to zero pressure, though a cube keeps a shear stress of about 1 GPa, and aged them: it put a vacancy (neutral, and +2) or a proton at each O, or a hydride beside each metal atom, relaxed, undid that and relaxed again, and kept any form that was over 0.04 eV lower with no O–O or metal–metal bond. A wider search can still find lower ones. A sputtered or ALD film isn't made so, and its structure may differ.", "known_errors": "An initial-state shift can have the wrong sign beside a defect: in our first 450 or so defects, r²SCAN's hole added 0.4 to 1.0 eV at a hydroxyl, and took 0.3 to 1.0 eV from a metal with trapped electrons, 0.2 ± 0.1 from a hydride's metal and 0.1 ± 0.2 from an O beside a vacancy. Beside a charged defect that was alone, with no free carriers, the shifts would be roughly 0.2 eV higher for each positive charge and lower for each negative one, which can be 100% of them, and that isn't added. The few drawn atoms leave the zero of the shifts with a hole unsure by about 0.04 eV, or 8% of a shift of 0.5 eV. In five defects' cells, a cutoff of 600 eV or four k-points moved r²SCAN's shifts by at most 0.01 eV, or 2% of their mean size. Between gases, such shifts were within about 5% of those of PySCF with all electrons, though each metal had only two or three gases. No larger cell was tried, and no second code has repeated a film.", "lab_check": "Against hydroxyls' measured O 1s shifts in eight crystalline hydroxides and oxyhydroxides, r²SCAN's were 14% (0.16 eV) off on average, mostly too small, which passes our bar of 25%. LAK's and HSE06's were 12% off. In amorphous InGaZnO₄, ZnGa₂O₄ and ZnAl₂O₄, seven separations of O 1s from a metal's line, less the same in that metal's own oxide, were 92% (0.23 eV) off in r²SCAN, which misses that bar, though the sources themselves scatter by 0.1 to 0.3 eV. The shifts of metal–metal bonds in GaSe and InSe had the right sign and were 33% too small, but are too few for a test. No shift at a vacancy or a hydride was checked.", "series": "XPS shifts: oxygen vacancies in amorphous In–Zn oxide (In:Zn = 1:3)", "cell": {"name": "cell 7, site 93", "atoms_with_no_defect": "In18 Zn54 O81", "side_Å": 12.42, "film's_density_g/cm³": 6.03}, "charge": "+2", "metals_about_the_vacant_site_in_the_perfect_film": "In2Zn2", "atoms_within_4_Å_of_the_defect_or_described_below,_by_their_numbers_in_this_cell,_xyz_in_Å": "the vacant site: 0.00 0.00 0.00; O 97: -1.35 0.14 -1.71; In 17: -1.34 1.86 -0.56; In 12: 2.26 -0.44 -0.85; Zn 20: -1.30 -1.10 1.79; O 143: -2.08 0.71 1.36; O 134: 2.50 0.59 0.87; O 108: 0.54 -1.49 2.36; Zn 19: 1.42 2.08 1.38; Zn 67: -1.87 -1.66 -1.42; O 90: 1.64 0.26 -2.64; O 92: -1.97 -2.46 0.40; O 133: 0.19 3.16 0.22; O 123: 2.21 -2.44 -0.28; O 127: -0.25 -2.99 -1.76; In 11: -0.37 0.79 -3.45; O 131: 0.32 1.92 3.01; Zn 38: 0.79 0.10 3.59; O 140: -0.58 2.89 -2.35; Zn 58: -1.60 2.00 2.84", "atoms": [{"line": "O 1s of atom 143", "is": "the most changed O within 4 Å", "neighbours_(and_how_many_O_each_metal_has)": "Zn at 2.01 Å (4 O), Zn at 2.02 Å (4 O), In at 2.17 Å (5 O), In at 2.36 Å (5 O)", "from_the_defect_Å": 2.58, "in_the_perfect_film": "Zn at 1.96 Å (4 O), Zn at 2.00 Å (5 O), In at 2.10 Å (5 O), In at 2.47 Å (6 O)", "moved_from_there_Å": 0.19, "initial-state_shift_in_r²SCAN_eV": 0.74, "of_which_the_change_from_the_perfect_film_eV": 0.51, "shift_with_the_hole_eV": {"r²SCAN": 0.54, "LAK": 0.56, "HSE06": 0.56}}, {"line": "In 3d of atom 12", "is": "the most changed metal within 4 Å", "neighbours": "O at 2.01, 2.02, 2.09 and 2.16 Å; nearest metal Zn at 2.98 Å", "from_the_defect_Å": 2.45, "in_the_perfect_film": "O at 2.05, 2.07, 2.12, 2.17 and 2.32 Å; nearest metal Zn at 3.14 Å", "moved_from_there_Å": 0.3, "initial-state_shift_in_r²SCAN_eV": 0.1, "of_which_the_change_from_the_perfect_film_eV": 0.44, "shift_with_the_hole_eV": {"r²SCAN": 0.13, "LAK": 0.07, "HSE06": 0.17}}], "other_atoms_within_4_Å": {"columns": "the atom (and its neighbours), its distance from the defect in Å, its initial-state shift in r²SCAN, and the change in that from the perfect film, in eV", "rows": ["O 97 (In2Zn, was In2Zn2) 2.19 0.28 0.02", "In 17 (5 O, was 6 O) 2.36 0.37 0.27", "Zn 20 (4 O, was 5 O) 2.47 0.21 0.22", "O 134 (InZn2) 2.71 0.10 0.34", "O 108 (InZn3) 2.84 -0.08 0.14", "Zn 19 (4 O) 2.87 -0.07 0.03", "Zn 67 (4 O) 2.87 0.61 0.23", "O 90 (In3Zn) 3.12 -0.23 0.23", "O 92 (InZn3) 3.17 0.81 0.33", "O 133 (In2Zn2) 3.17 0.86 0.26", "O 123 (In3Zn) 3.30 0.10 0.04", "O 127 (In2Zn2) 3.48 0.12 -0.32", "In 11 (6 O) 3.56 -0.07 -0.09", "O 131 (Zn4) 3.59 -0.03 -0.02", "Zn 38 (4 O) 3.68 -0.22 -0.02", "O 140 (In3Zn) 3.77 0.01 0.08", "Zn 58 (4 O) 3.83 -0.07 0.10"]}, "initial-state_shifts_in_r²SCAN_of_the_cell's_80_O": {"mean_change_from_the_perfect_film_of_the_11_within_4_Å_eV": 0.15, "greatest_eV": {"here": 0.86, "at_the_same_sites_in_the_perfect_film": 0.6}, "number_over_+0.8_eV": {"here": 2, "at_the_same_sites_in_the_perfect_film": 0}}, "rough_addition_to_the_shifts_beside_the_defect_if_it_were_alone,_with_no_background_or_free_carriers,_as_a_point_charge_in_the_film's_calculated_static_permittivity_eV": 0.4, "mean_seconds_for_one_hole_on_16_vCPUs,_with_the_last_two_starting_from_r²SCAN's_orbitals": {"the start in PBEsol": 164, "r²SCAN": 278, "LAK": 320, "HSE06": 1864}, "run_times": ["r²SCAN ground state, with core levels and field gradients, in VASP, 2 runs (152 to 153 atoms): 355 to 518 s each on 16 vCPUs (AMD EPYC, Intel Xeon).", "single points with a core hole in r²SCAN, then LAK, then HSE06, in VASP, 2 runs (152 atoms): 1,853 to 3,402 s each on 16 vCPUs (AMD EPYC, Intel Xeon).", "LAK ground state, with core levels and field gradients, in VASP (152 atoms): 705 s on 16 vCPUs (AMD EPYC).", "HSE06 ground state, with core levels and field gradients, in VASP (152 atoms): 3,148 s on 16 vCPUs (AMD EPYC)."]}